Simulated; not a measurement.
{"formula": "Zn2TeSe", "space_group": "P3m1", "property": "quasiparticle band gap", "method": {"name": "G₀W₀ from r²SCAN, without phonons or spin–orbit coupling, but for the values that name the coupling", "program": "dft", "known_error": "In our tests on 16 semiconductors with heavy atoms, none an oxide, G₀W₀ from r²SCAN missed the measured band gap by 0.2 eV on average without spin–orbit coupling, and by 0.13 with it."}, "notes": ["For the gap with spin–orbit coupling, each band edge is moved as the coupling moves it in r²SCAN.", "The DFT code gives the quasiparticle levels, and our own scripts extrapolate them in plane waves and k-points and interpolate them onto a denser mesh of k-points."], "caution": "The crystal's structure or ground state is in some doubt; see the notes after the results.", "values": {"band_gap_eV": 1.85, "gap_type": "direct", "valence_top_at": "Γ", "conduction_bottom_at": "Γ", "least_direct_gap_eV": 1.85, "numerical_error_eV": 0.06, "quasiparticle_weight_at_valence_top": 0.79, "quasiparticle_weight_at_conduction_bottom": 0.8, "gap_between_the_same_states_in_r²SCAN_eV": 1.03, "gap_between_the_same_states_with_bare_exchange_eV": 6.9, "band_gap_with_spin_orbit_eV": 1.59, "least_direct_gap_with_spin_orbit_eV": 1.59}, "measured": ["Measured on ZnSe0.5Te0.5 (alloy, F-43m): band gap 2.12 eV.", "Measured on ZnSe0.5Te0.5 (alloy, F-43m): band gap 2.3 eV."], "structure": {"cell": {"a": 4.139, "c": 6.809}, "sites": [["Zn", "1a", 0, 0, 0], ["Zn", "1b", "1/3", "2/3", 0.4679], ["Te", "1a", 0, 0, 0.613], ["Se", "1b", "1/3", "2/3", 0.1092]], "relaxed_in": "r²SCAN+rVV10", "starting_structure": "a calculated one from the Alexandria database"}, "ground_state": {"method": "r²SCAN+rVV10", "program": "dft", "energy_above_hull_meV_per_atom": 36, "band_gap_eV": 1.0, "band_gap_with_spin_orbit_eV": 0.74, "magnetic_order": "none"}, "notes_on_the_results": {"notes": ["G₀W₀ starts from r²SCAN without rVV10, whose gap on this structure is 1.03 eV.", "On 144 k-points, with the screening and the empty bands cut off at 100 eV, G₀W₀'s gap is an unconverged 1.80 eV. Extrapolating the mesh, from 72 and 144 points, changes that by +0.04 eV. Extrapolating the basis, by runs with harder PAW files and cutoffs of up to 400 eV on a coarser mesh, and by a remainder that is fitted to higher cutoffs in small cells, changes it by +0.01 eV. The numerical error is about ±0.06 eV, mostly from the basis.", "The remaining notes are on the crystal's structure and ground state.", "Another structure of this formula, one from Alexandria in space group I-42d, lies 22 meV per atom below the crystal."]}, "run_times": {"this_property": ["G₀W₀@r²SCAN quasiparticle energies with their ground state, 4 runs (4 atoms): from 6 s (2×2×2 k-mesh, 257 bands, 100 eV screening cutoff) to 28 s (2×2×2 k-mesh, 998 bands, 260 eV screening cutoff) on 4 vCPUs (AMD EPYC), summing to 64 s.", "G₀W₀@r²SCAN quasiparticle energies with their ground state, 2 runs (4 atoms): 19 s (144 k-points, 257 bands, 100 eV screening cutoff) and 29 s (2×2×2 k-mesh, 1,871 bands, 400 eV screening cutoff) on 16 vCPUs (AMD EPYC).", "r²SCAN+rVV10 single point with band energies (4 atoms, 288 k-points, bands at 25 k-points): 7 s on 4 vCPUs (AMD EPYC).", "r²SCAN single point, 2 runs (4 atoms): 5 s (144 k-points) and 7 s (450 k-points) on 4 vCPUs (AMD EPYC).", "r²SCAN single point with band energies, 2 runs (4 atoms, 144 k-points): 5 s (bands at 4 k-points) and 9 s (bands at 82 k-points) on 4 vCPUs (AMD EPYC).", "r²SCAN+SOC single point with band energies (4 atoms, 144 k-points, with a search for the band edges over many further k-points): 7 s on 16 vCPUs (AMD EPYC).", "Together these used 21 vCPU-minutes."]}}